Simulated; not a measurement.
{"molecule": "CoCl2(OH)", "what": "The cross section and rate for the ionisation of dichloro(hydroxo)cobalt by electrons, with its polarisability, in the gas", "formula": "HCl2CoO", "ligands": {"OH": "hydroxo"}, "about": "Each species is calculated as one molecule in vacuum, in its lowest form found. Molecules are chosen to fill series, and some have never been made.", "series": ["The ions of MCl2(OH), in the gas", "The ions of CoCl2X, in the gas", "The ions of CoClₙ(OH), in the gas"], "method": {"structure": "The lowest form found of the neutral, a quintet, from starts that the learned potential OrbMol-v2 proposed. It was relaxed in ωB97X-D3(BJ), in PySCF.", "cross_section": "The binary-encounter-Bethe (BEB) model of Kim and Rudd (Phys. Rev. A 50, 3954), a formula with no fitted constant, on the binding and kinetic energies of Hartree–Fock orbitals from PySCF 2.15.1. Those are in def2-TZVP. The level with the largest share (70%) of the orbital that ωB97X-D3(BJ)'s ion lacks is moved to ωB97M-V's vertical ionisation energy, as is any that lies above that, and the others keep Hartree–Fock's energies, which are often too deep. The rates depend strongly on those levels, so they're rougher than the peak. It's the total over all the ions that a collision gives, but leaves out excitation followed by autoionisation. Orbitals of like energies are listed together. Atoms beyond Ne have that basis uncontracted, and SBKJC core potentials, after Huo and Kim (Chem. Phys. Lett. 319, 576). Ionisation from those cores is left out.", "on_G₀W₀'s_levels": "The same sum, on ωB97X-D3(BJ)'s orbitals in that basis, with their binding energies from PySCF's G₀W₀ (density-fitted, by analytic continuation), and with no level moved. Each estimates a band of the photoelectron spectrum, without spin–orbit coupling, though beyond about 20 eV a real band often breaks up into satellites. Levels that DFT puts deeper than 40 eV only keep DFT's energies, and are marked so. A level's make-up is Löwdin's, in the free atoms' orbitals. Each spin has levels of its own, which only roughly stand for the ion's multiplets.", "dipole_and_polarisability": "ωB97M-V without its VV10 term, in PySCF, with all electrons in x2c-TZVPPall and diffuse functions. The polarisability is the electronic part alone, from the dipole in small static fields."}, "checks_against_measurements": ["On 1 measured peak cross section of a transition metal's compound, BEB on Hartree–Fock's levels is off by 0.30 Å² (2.0%), but that is too few to judge. BEB on G₀W₀'s levels is off by 9.7%.", "The rates, and the cross sections away from the peak, aren't checked.", "On 23 measured first photoelectron bands of transition metals' compounds (mostly closed shells), G₀W₀ is off by a mean of 0.25 eV (2.6%) and at most 0.7 eV, which passes the limit of 5% that was set beforehand. Their deeper levels aren't checked.", "On 16 measured polarisabilities (of hydrides, halides, three metallocenes and OsO4), ωB97M-V is off by a mean of 0.31 Å³ (3.6%), which passes the limit of 6% that was set beforehand, as do its trends. It had no case like this one, so this counts as unchecked."], "vertical_ionisation_energy_eV": {"ωB97M-V": 11.13, "PBE0-D3(BJ)": 10.8, "r²SCAN-D4": 10.39, "B2GP-PLYP-D3(BJ)": 11.35, "CCSD(T)": 11.07}, "Hartree–Fock_orbitals_[binding_eV,kinetic_eV,electrons]": [[12.4, 26.4, 1], [12.9, 27.7, 2], [13.0, 24.3, 2], [13.1, 35.3, 1], [13.4, 26.1, 2], [13.8, 35.7, 1], [14.0, 56.9, 1], [14.4, 35.1, 1], [14.7, 50.1, 1], [14.8, 60.3, 1], [14.9, 38.2, 1], [15.1, 46.2, 1], [16.0, 45.3, 1], [18.9, 63.2, 1], [18.9, 70.3, 1], [21.1, 194.2, 1, "moved to the ionisation energy"], [25.1, 222.5, 1], [26.9, 237.3, 2], [27.2, 206.6, 2], [29.5, 16.8, 2], [30.2, 47.2, 1], [30.3, 35.6, 1], [35.9, 73.2, 1], [36.9, 77.1, 1], [81.8, 114.7, 2], [83.3, 114.9, 1], [95.1, 118.4, 2], [96.5, 119.2, 1], [126.9, 60.6, 1], [138.1, 62.0, 1], [559.9, 794.5, 2]], "BEB_cross_section_Å²": {"12 eV": 0.0113, "15 eV": 0.755, "20 eV": 3.1, "30 eV": 6.34, "50 eV": 9.27, "70 eV": 10.1, "100 eV": 10.0, "200 eV": 8.32, "500 eV": 5.13, "1000 eV": 3.19}, "its_peak": {"eV": 82, "Å²": 10.1}, "BEB_rate_coefficient_for_Maxwellian_electrons_m³_per_s": {"kT = 2 eV": {"value": 1e-16, "with_the_methods'_highest_and_lowest_ionisation_energies": [1e-16, 1.1e-16]}, "kT = 3 eV": {"value": 1.2e-15, "with_the_methods'_highest_and_lowest_ionisation_energies": [1.2e-15, 1.2e-15]}, "kT = 5 eV": {"value": 1e-14, "with_the_methods'_highest_and_lowest_ionisation_energies": [1e-14, 1e-14]}, "kT = 10 eV": {"value": 6.2e-14, "with_the_methods'_highest_and_lowest_ionisation_energies": [6.2e-14, 6.2e-14]}}, "on_G₀W₀'s_levels": {"G₀W₀_levels_[binding_eV,kinetic_eV,electrons,make-up]": [[11.4, 66.7, 1, "75% Cl 3p"], [11.5, 30.3, 1, "88% Cl 3p"], [11.8, 52.2, 1, "87% Cl 3p"], [12.0, 28.7, 1, "88% Cl 3p"], [12.1, 35.7, 2, "92% Cl 3p"], [12.3, 44.5, 2, "80% Cl 3p"], [12.3, 103.2, 1, "44% Cl 3p, 39% Co 3d"], [12.4, 32.9, 1, "82% Cl 3p"], [12.5, 77.3, 1, "73% O 2p, 22% Co 3d"], [13.0, 56.8, 1, "60% Cl 3p, 21% O 2p"], [13.1, 61.6, 1, "74% O 2p, 21% Cl 3p"], [13.4, 39.5, 1, "68% Cl 3p, 26% O 2p"], [13.6, 85.0, 1, "35% O 2p, 33% Co 3d"], [13.9, 69.4, 1, "42% Cl 3p, 30% O 2p"], [14.0, 123.1, 1, "54% Co 3d, 37% Cl 3p"], [15.2, 147.9, 1, "50% Co 3d, 31% O 2p"], [16.2, 162.0, 1, "67% Co 3d"], [16.3, 214.9, 2, "94% Co 3d"], [16.8, 193.5, 1, "84% Co 3d"], [17.6, 65.2, 1, "69% O 2p"], [18.5, 133.0, 1, "51% Co 3d, 39% O 2p"], [25.0, 17.1, 3, "94% Cl 3s"], [25.4, 16.9, 1, "89% Cl 3s"], [30.8, 74.7, 1, "76% O 2s"], [31.7, 76.5, 1, "77% O 2s"], [71.1, 114.1, 3, "99% Co 3p", "DFT's"], [76.1, 116.4, 3, "100% Co 3p", "DFT's"], [109.4, 60.1, 1, "99% Co 3s", "DFT's"], [114.1, 60.9, 1, "99% Co 3s", "DFT's"], [524.2, 793.9, 2, "100% O 1s", "DFT's"]], "BEB_cross_section_Å²": {"12 eV": 0.0471, "15 eV": 1.34, "20 eV": 3.8, "30 eV": 7.28, "50 eV": 10.5, "70 eV": 11.4, "100 eV": 11.4, "200 eV": 9.61, "500 eV": 6.01, "1000 eV": 3.75}, "its_peak": {"eV": 85, "Å²": 11.5}, "BEB_rate_coefficient_for_Maxwellian_electrons_m³_per_s": {"kT = 2 eV": 1.7e-16, "kT = 3 eV": 1.7e-15, "kT = 5 eV": 1.3e-14, "kT = 10 eV": 7.3e-14}, "agreement": "Its first level, at 11.43 eV, is 3% above ωB97M-V's vertical ionisation energy. Its peak is 13% above that on Hartree–Fock's levels, and its rate at kT = 3 eV is 42% above theirs."}, "in_ωB97M-V": {"dipole_moment_D": 2.01, "mean_polarisability_Å³": 10.4}, "atoms_in_ωB97X-D3(BJ)_Å": "Co 0.000 0.000 0.000; Cl -1.724 -0.334 -1.149; Cl -0.146 0.856 1.908; O 1.556 -0.438 -0.647; H 1.664 -0.830 -1.521", "run_times": ["ωB97X-D3(BJ) relaxations of a neutral species, with its vibrations, and its single points in four functionals and with spin–orbit coupling, and its ions at that structure, its Hartree–Fock orbitals and its dipole in small fields, in PySCF (5 atoms): 1,667 s on 4 vCPUs (AMD EPYC).", "ωB97X-D3(BJ) single points of a neutral and its cation, with the neutral's Hartree–Fock orbitals and G0W0 levels, in PySCF (5 atoms): 104 s on 4 vCPUs (AMD EPYC)."]}